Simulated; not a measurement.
{"formula": "ScFeB2", "space_group": "Pnma", "property": "orbital make-up of the electronic states", "method": {"name": "r²SCAN, with Löwdin's projections of the states", "program": "our DFT code", "known_error": "In our tests on 61 crystals, our DFT code and VASP agreed within 0.05 eV on a centre and 1 point on a share nine times in ten, but another choice of orbitals often changes a share by 10 to 60% of itself, and typically moves a centre by 0.1 eV, or by 0.3 for an early metal's d and 0.7 for a metal's p."}, "notes": ["Our DFT code projects the states on free atoms' orbitals, made orthogonal by Löwdin's method, and our own script averages over energy, so counts and shares are approximate.", "A shell's centre is the mean energy of the middle 80% of its filled states, over all its element's atoms, and its marks are the means around their 10% and 90% points. Its count includes its share of the bonds, so a formally empty shell has one too.", "Energies are from the Fermi level, and states are counted down to −12 eV, or −17 for Sc 3d and B 2p. A shell may have gaps between its marks, so its centre is a mean and needn't be a level. Weight in a distant band can pull a mark far out, and the centre too.", "Densities of states are of both spins, and are converged to about 5%, except beside narrow peaks and in dips. Those at the Fermi level are averaged over about 0.1 eV, so beside a steep edge they take in its tail.", "The rest of the states lies in shells that aren't named, such as most elements' outer s, or in no orbital, as between the atoms. Most metals' empty p shells aren't projected on, so their neighbours' counts and shares take in part of that weight.", "The d shell of Sc is wide enough to take in part of the neighbours' states, so its weight in the filled states and at the Fermi level can be too high.", "The remaining notes are on the crystal's structure and ground state.", "r²SCAN puts the magnetic metals Cr, Fe and Co too low in energy beside many of their compounds, so one that has been made can seem unstable, most of all where that element is among its competing phases.", "r²SCAN can give a metal moments that are too large, or that the real one lacks, and can choose the wrong order."], "structure": {"cell": {"a": 5.519, "b": 5.003, "c": 5.898}, "sites": [["Sc", "4c", 0.0068, 0.25, 0.1622], ["Fe", "4c", 0.1803, 0.25, 0.6815], ["B", "8d", 0.1371, 0.5785, 0.4608]], "relaxed_in": "r²SCAN", "starting_structure": "a calculated one from the Alexandria database"}, "values": {"filled_shells": {"Sc 3d": {"electrons_per_atom": 1.9, "centre_eV": -2.35, "lower_mark_eV": -6.8, "upper_mark_eV": -0.5}, "Fe 3d": {"electrons_per_atom": 6.8, "centre_eV": -2.1, "lower_mark_eV": -4.5, "upper_mark_eV": -0.5}, "B 2p": {"electrons_per_atom": 2.7, "centre_eV": -4.07, "lower_mark_eV": -8.4, "upper_mark_eV": -1.2}}, "states_at_the_fermi_level_per_eV_per_atom": 0.18, "mean_states_per_eV_per_atom_in_ranges_from_the_fermi_level": {"−1.5 to 0 eV": 0.7, "−0.3 to 0 eV": 0.48, "0 to 0.3 eV": 0.14, "0 to 1.5 eV": 0.35}, "shares_at_the_fermi_level_percent": {"Fe 3d": 67, "Sc 3d": 17, "B 2p": 11, "the rest": 5}, "states_at_the_fermi_level_per_eV_per_atom_of_its_element": {"Sc 3d": 0.12, "Fe 3d": 0.48, "B 2p": 0.039}}, "ground_state": {"method": "r²SCAN", "program": "our DFT code", "energy_above_hull_meV_per_atom": 89, "magnetic_order": "ferromagnetic"}, "notes_on_the_results": {"notes": ["Within 1.5 eV of the Fermi level the density of states, per eV and atom and averaged over about 0.1 eV, is highest (0.87) at −1.30 eV. Within 1.5 eV of the Fermi level it is lowest (0.11) at +0.10 eV."]}, "run_times": {"this_property": ["Our DFT code, r²SCAN single point with density of states (16 atoms, 294 k-points, 1,716-point k-mesh for the density of states, spin-polarised): 1.8 min on 16 vCPUs (Intel Xeon)."]}}